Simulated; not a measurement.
{"formula": "CuAlS2", "space_group": "P-4m2", "property": "point defect", "of": {"defect": "interstitial S"}, "method": {"name": "DD-RSH-CAM supercell at one k-point, with the atoms held where r²SCAN left them after a search in PBEsol, and corrected for its size", "program": "VASP 6.6.1, with our DFT code for the band gap and the permittivities, and pydefect 0.10.1 for the correction"}, "notes": ["Charges from +2 to −2 were calculated, in a supercell of 48 atoms whose images lie 9.9 Å apart. There, at one mean-value k-point, away from Γ, VASP relaxed 19 defect structures with PBEsol, and then, with r²SCAN, the best at each charge that the defect held. A relaxation stops, often at its first step in the second functional, once it is predicted to gain under 4 meV more in the first or 8 meV in the second, and that gain is counted. One that runs out of steps may have up to 50 meV left. The size correction (after Kumagai and Oba) uses a static permittivity of 7.7 to 8.2 by axis.", "Each charge's spin was chosen at a k-point that splits degenerate levels, and in PBEsol unless another came close there, so a higher one may be the true one. Only its likeliest places were calculated, so a lower one may have been missed. Only the nearest neighbours are listed, so longer bonds may be left out.", "The remaining notes are on the crystal's structure and ground state.", "r²SCAN puts Cu's and Ag's filled d levels too high, so such a compound's gap is typically 0.6 to 1.1 eV too narrow, and can close."], "caution": "Some of these results are doubtful; see the notes after them.", "structure": {"cell": {"a": 3.709, "c": 5.326}, "sites": [["Cu", "1a", 0, 0, 0], ["Al", "1c", 0.5, 0.5, 0.5], ["S", "2g", 0, 0.5, 0.2529]], "relaxed_in": "r²SCAN", "starting_structure": "a calculated one from the Open Quantum Materials Database"}, "values": {"host_band_gap_eV": 3.51, "stable_charges": [1, 0, -1, -2], "transition_levels": [{"charges": "+1/0", "above_valence_band_eV": 0.29, "below_conduction_band_eV": 3.22}, {"charges": "0/-1", "above_valence_band_eV": 2.25, "below_conduction_band_eV": 1.26}, {"charges": "-1/-2", "above_valence_band_eV": 2.61, "below_conduction_band_eV": 0.9}]}, "ground_state": {"method": "r²SCAN", "program": "our DFT code", "energy_above_hull_meV_per_atom": 13, "magnetic_order": "none"}, "notes_on_the_results": {"notes": ["VASP then ran DD-RSH-CAM on six of the defect's structures and on the perfect cell, with the atoms held. Those are the states that were stable in r²SCAN or might become so, and the hybrid hasn't tested any other charge. The valence-band top is the perfect cell's highest level, moved by r²SCAN's step from its k-point to the true top, and the gap of 3.5 eV is DD-RSH-CAM's by our DFT code. DD-RSH-CAM's share of exact exchange falls from 100% at short range to 17% at long range, which is the inverse of the crystal's electronic permittivity, and is half way between at 0.4 Å. In our tests DD-RSH-CAM gives Cu₂O its measured gap, but makes those of CuCl, CuBr and CuI 0.5 to 0.8 eV too wide.", "As the Fermi level rises through the gap, the defect's charge goes from +1 to 0, then −1, then −2. (+1/0) lies 0.29 eV above the valence-band top and 3.22 eV below the conduction-band bottom. (0/−1) lies 2.25 eV above the valence-band top and 1.26 eV below the conduction-band bottom. (−1/−2) lies 2.61 eV above the valence-band top and 0.90 eV below the conduction-band bottom.", "Counting from the valence-band top, the study from r²SCAN's energies, in HSE06's gap of 2.8 eV, has (0/−2) at 2.05 eV. That puts (0/−2) 0.70 eV below HSE06's conduction-band bottom.", "At a charge of −2, it has 2 Cu at 2.23 to 2.33 Å and 2 Al at 2.31 to 2.35 Å, and one S atom has moved 1.2 Å away from it. At a charge of −1, with one unpaired electron and 71% of the atoms' spin on one Cu, it has 2 Cu at 2.25 Å and 2 Al at 2.39 Å, and one S atom has moved 1.3 Å away from it. At a charge of 0, it has 1 S at 2.16 Å, 1 Cu at 2.23 Å and 2 Al at 2.39 Å, and one S atom has moved 1.1 Å away from it. At a charge of +1, with one unpaired electron and 85% of the atoms' spin on three Cu, it has 1 Al at 2.25 Å, 4 Cu at 2.33 to 2.42 Å and 2 S at 2.58 Å.", "At a charge of +1, DD-RSH-CAM leaves a force of 1.4 eV/Å, net of any in the perfect cell, on an atom, so that state might gain up to some tenths of an eV by relaxing.", "The remaining notes are on the crystal's structure and ground state.", "The crystal lies 13 meV per atom above another structure of this formula, a measured one (COD 9009930) in space group I-42d."], "on_the_method": {"known_error": "This sort of defect wasn't checked systematically, but donors' levels deeper than 0.1 eV were 0.4 eV from measured ones on average, and anion vacancies' 0.2 eV."}}, "run_times": {"this_property": ["Our DFT code, r²SCAN DFPT permittivity and Born charges with their ground state (4 atoms, 192 k-points, further k-points of its own for the field's response): 20 s on 4 vCPUs (AMD EPYC).", "Our DFT code, RPA@r²SCAN dielectric matrix at one q-point with its ground state (4 atoms, 8 k-points, 658 empty bands, 150 eV screening cutoff): 7 s on 4 vCPUs (AMD EPYC).", "Our DFT code, DD-RSH-CAM single point (4 atoms, 108 k-points): 7 s on 16 vCPUs (AMD EPYC).", "Our DFT code, DD-RSH-CAM's screened stand-in single point with band energies (4 atoms, 108 k-points, bands at 1 k-point): 15 s on 16 vCPUs (AMD EPYC).", "Our DFT code, r²SCAN single point (4 atoms, 108 k-points): 5 s on 4 vCPUs (AMD EPYC).", "Our DFT code, HSE06 single point with band energies (4 atoms, 108 k-points, bands at 1 k-point): 11 s on 16 vCPUs (AMD EPYC).", "Our DFT code, r²SCAN single point with band energies (4 atoms, 256 k-points, bands at 4 k-points): 6 s on 4 vCPUs (AMD EPYC).", "Our DFT code, r²SCAN DFPT Γ-point phonons, permittivity and Born charges with their ground state (4 atoms, 192 k-points, further k-points of its own for the field's response): 41 s on 4 vCPUs (AMD EPYC).", "pydefect, finite-size charge corrections, 28 runs: 2 to 5 s each on 4 vCPUs, summing to 65 s.", "Its runs, timed or not, include those on the perfect crystal, and the semilocal search for the defect's structures."]}}